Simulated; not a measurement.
{"formula": "KBa2AcS4", "space_group": "P2/m", "property": "Bader charges", "method": {"name": "r²SCAN+rVV10, with Bader's analysis of the density", "program": "our DFT code", "known_error": "In our tests on over 100 crystals, our DFT code's and VASP's mean charges of an element differed by 0.01 e in the median, and by about 0.3 e at most, in perchlorates, where our DFT code's match a calculation with all the electrons."}, "notes": ["Sites are numbered by element in the order of the structure's list, and are given only where an element's atoms differ by 0.05 e or more.", "A Bader charge is not an oxidation state: in a salt it's usually smaller, and in an alloy it also counts how the atoms share the space.", "Our own script averages the atoms' charges, and gives any maximum of the density on a bond between two like atoms of a non-metal or metalloid to those atoms.", "The values leave out spin–orbit coupling.", "The remaining notes are on the crystal's structure and ground state.", "The gap in r²SCAN+rVV10 is typically 20 to 30% too narrow, by our tests."], "structure": {"cell": {"a": 7.671, "b": 4.467, "c": 7.686, "beta": 108.76}, "sites": [["K", "1a", 0, 0, 0], ["Ba", "1e", 0.5, 0.5, 0], ["Ba", "1g", 0.5, 0, 0.5], ["Ac", "1f", 0, 0.5, 0.5], ["S", "2m", 0.2363, 0, 0.735], ["S", "2n", 0.2472, 0.5, 0.2665]], "relaxed_in": "r²SCAN+rVV10", "starting_structure": "a calculated one from the Alexandria database"}, "values": {"mean_charges_e": {"K": 0.79, "Ba": 1.46, "Ac": 2.07, "S": -1.44}, "charges_of_unlike_sites_e": {"Ba1": 1.48, "Ba2": 1.43}, "mean_basin_volumes_Å3": {"K": 20.3, "Ba": 27.6, "Ac": 25.9, "S": 37.0}}, "ground_state": {"method": "r²SCAN+rVV10", "program": "our DFT code", "energy_above_hull_meV_per_atom": 42, "magnetic_order": "none"}, "run_times": {"this_property": ["Our DFT code, r²SCAN+rVV10 single point with Bader charges (8 atoms, 144 k-points): 44 s on 4 vCPUs (Intel Xeon)."]}}